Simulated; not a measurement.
{"formula": "La6Ti3S14", "space_group": "P3", "property": "relaxed structure and formation energy", "method": {"name": "r²SCAN", "program": "dft", "known_error": "On compounds other than oxides and halides in our tests, it missed measured formation enthalpies by 0.06 eV per atom and volumes by 1.6% on average. Its competing phases and elements may have used any of our builds. Put on one zero, their energies agreed within 0.13 meV per atom in nine of ten, but about one magnetic run in fifty ended in another state."}, "notes": ["A learned potential took the relaxation's first steps, and DFT finished it. No distortion of lower symmetry was looked for, except any that an order of spins or orbitals brings, so the crystal may be unstable against one.", "The hull is built from a list of measured and predicted phases of these elements, in the same method. Most of those were relaxed by a learned potential and then loosely by DFT, which in a few left the potential's cell as it was.", "In our tests the cohesive energies of 22 transition metals missed by 0.4 eV per atom on average, and a compound carries its elements' errors in proportion.", "A label such as La1 counts that element's sites, in the structure's order.", "Our list of phases has no other structure of this formula, so none was compared.", "Its gap is called direct or indirect in the zone of the magnetic cell, which is twice as large as the crystal's primitive cell and folds its bands.", "r²SCAN can choose the wrong magnetic order, or give one to a crystal that really has none."], "caution": "Some of these results are doubtful; see the notes after them.", "structure": {"cell": {"a": 10.378, "c": 5.892}, "sites": [["La", "3d", 0.0237, 0.4605, 0], ["La", "3d", 0.3084, 0.2064, 0.4978], ["Ti", "1a", 0, 0, 0.0764], ["Ti", "1b", "1/3", "2/3", 0.583], ["Ti", "1c", "2/3", "1/3", 0.7327], ["S", "1a", 0, 0, 0.6966], ["S", "1b", "1/3", "2/3", 0.203], ["S", "3d", 0.0807, 0.2294, 0.2226], ["S", "3d", 0.1864, 0.7492, 0.7282], ["S", "3d", 0.4266, 0.2473, 0.9674], ["S", "3d", 0.51, 0.0937, 0.5001]], "relaxed_in": "r²SCAN", "before_relaxation": {"source": "a calculated one from the Alexandria database", "space_group": "P3", "cell": {"a": 10.366, "c": 5.895}, "sites": [["La", "3d", 0.0244, 0.4612, 0], ["La", "3d", 0.3072, 0.2056, 0.4994], ["Ti", "1a", 0, 0, 0.0783], ["Ti", "1b", "1/3", "2/3", 0.5837], ["Ti", "1c", "2/3", "1/3", 0.7334], ["S", "1a", 0, 0, 0.6959], ["S", "1b", "1/3", "2/3", 0.2015], ["S", "3d", 0.0804, 0.2309, 0.2244], ["S", "3d", 0.1852, 0.7492, 0.7292], ["S", "3d", 0.4289, 0.248, 0.9674], ["S", "3d", 0.5117, 0.096, 0.5034]]}}, "values": {"formation_energy_eV_per_atom": -2.178, "energy_above_hull_meV_per_atom": 16, "cohesive_energy_eV_per_atom": 5.61, "band_gap_eV": 0.45, "gap_is_direct": true, "least_direct_gap_eV": 0.45, "density_g_per_cm3": 4.31, "volume_Å3_per_atom": 23.89, "magnetic_order": "antiferromagnetic", "kind_of_order_is_decided_in_this_method": true, "net_moment_μB_per_formula_unit": 0.0, "dimensions_of_bonding": 3, "is_polar": true, "nearest_neighbours_Å": {"Ti–S": 2.24, "La–S": 2.86}, "neighbours": {"La1 and La2": "8 S at 2.86 to 3.31 Å", "Ti1 and Ti2": "4 S at 2.24 to 2.26 Å [TiS₄ tetrahedron]", "Ti3": "6 S (3 at 2.58 and 3 at 2.59 Å) [TiS₆ octahedron, angles 85 to 94°]", "S1, S2, S3 and S4": "1 Ti at 2.24 to 2.26 Å and 3 La at 2.96 to 3.08 Å", "S5 and S6": "1 Ti at 2.58 to 2.59 Å and 4 La at 2.86 to 3.31 Å"}, "shortest_distances_of_other_pairs_Å": {"La–Ti": 3.55}, "lowest_mixture_of_other_formulas": [{"formula": "La2S3", "space_group": "Pnma", "share_of_atoms": 0.652, "formation_energy_eV_per_atom": -2.517, "structure_is_from": "the Materials Project"}, {"formula": "Ti7S12", "space_group": "P-1", "share_of_atoms": 0.275, "formation_energy_eV_per_atom": -1.574, "structure_is_from": "the Materials Project"}, {"formula": "Ti2S3", "space_group": "Cc", "share_of_atoms": 0.072, "formation_energy_eV_per_atom": -1.641, "structure_is_by_analogy": true}], "energy_above_that_mixture_meV_per_atom": 16}, "notes_on_the_results": {"notes": ["Through its 8 S, each La shares faces with 2 La and 1 Ti, edges with 4 La and 1 Ti, and corners with 6 La and 3 Ti. Through their 4 S, Ti1 and Ti2 each share edges with 3 La, and corners with 6 La. Through its 6 S, Ti3 shares faces with 6 La, and corners with 6 La.", "The formation energy is relative to double hcp La, ω-Ti (lower in r²SCAN than its usual form) and orthorhombic S₈.", "The relaxed crystal is itself among the listed phases, one from Alexandria.", "Without a U, the gap in r²SCAN of a compound with moments on an open d shell can be several times too narrow."]}, "run_times": {"relaxation_and_ground_state": ["The learned potential PET-MAD, first guess at the structure, which DFT may not use (23 atoms): 9 s on 4 vCPUs (AMD EPYC).", "r²SCAN single point, 2 runs (23 atoms): 22 s (36 k-points, light settings) and 42 s (24 k-points, spin-polarised) on 4 vCPUs (AMD EPYC).", "r²SCAN single point, 9 runs (spin-polarised): from 15 s (23 atoms, 36 k-points, light settings) to 71 s (46 atoms, 24 k-points, light settings) on 16 vCPUs (AMD EPYC), summing to 5.3 min.", "r²SCAN relaxation (23 atoms, 112 k-points, spin-polarised, 7 steps): 80 s on 16 vCPUs (AMD EPYC).", "r²SCAN single point with band energies, 2 runs (46 atoms, 4×4×4 k-mesh, spin-polarised): 3.5 min (bands at 55 k-points) and 3.6 min (bands at 42 k-points) on 16 vCPUs (AMD EPYC).", "Together these used 3.7 vCPU-hours."]}}